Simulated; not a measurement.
{"reaction": "[Au(H₂O)₂]⁺ + SO₄²⁻ ⇌ [Au(SO₄)(H₂O)]⁻ + H₂O", "what": "Binding of SO₄²⁻, to give Au(I) with 1 × sulfate, at a net charge of −1", "ligand": {"name": "sulfate", "as_a_neutral_molecule": "H₂SO₄", "SMILES_without_its_movable_protons,_and_with_its_donors_numbered": "[O-:1]S([O-:2])(=[O:3])=[O:4]"}, "about": "An equilibrium in water at 25 °C and infinite dilution, of the sort that decides what wet etches, cleans and polishes dissolve and keep in solution. A complex here has one central atom, and is given in its lowest form found, with whatever number of bound waters that has. Ions and ligands are crossed to fill series, so many of these species would really precipitate, polymerise or react further, or form too slowly to be seen, and none of that is considered.", "series": ["Binding of SO₄²⁻, to give M(I) with 1 × sulfate, at a net charge of −1", "Binding of L, with a charge of −2, to give Au(I) with 1 × L, at a net charge of −1", "Binding of SO₄²⁻, to give Au(I) with n × sulfate, at a net charge of +1 − 2n"], "method": {"solvent": "There are two models of the water, both inside a continuum. The fuller one gives each solute 12 explicit outer waters, beyond any that are bound to its centre. The other has no outer waters. The continuum has no hydrogen bonds, and hydrates small or highly charged ions too weakly, so without outer waters a reaction that neutralises charge is often too favourable by many powers of ten.", "structures": "The learned potential OrbMol-v2, with a cheap continuum and corrections from DFT, searched the number of bound waters, the donors, the protons' places, the shape and the conformation. The lowest forms were then relaxed in B3LYP-D4 by PySCF, in C-PCM water with SMD's radii, with def2-SVP on H to F, def2-TZVP on heavier atoms (less the main groups' f functions), and diffuse functions on N, chalcogens and halogens. They were ranked by their free energy in ωB97M-V, the main method, less 8 kJ/mol for each bound water, which is our estimate of its gain from outer waters. The lowest was given outer waters, as were any close second and any likely form with one or two more bound waters, which may last only among outer ones. The lowest of those was then taken, by that method and the potential's vibrations, or by DFT's own where those were in doubt. It's used in every method. The model with no outer waters uses the form from which that cluster was begun, which needn't be its own lowest. Except under its clusters, a species is described below as it is with no outer waters.", "outer_waters": "The learned potential searched about 250 arrangements of the outer waters on that form, and B3LYP-D4 relaxed the whole of the likeliest cluster in which the solute keeps its protons and ligands. Its vibrations are from one-sided differences of DFT's forces, less the potential's estimate of their anharmonic error. A solute X has the chemical potential of X(H₂O)₁₂, less that of (H₂O)₁₂ at a twelfth of the liquid's concentration. One minimum so stands for the liquid's many arrangements. Bound waters may come off as it relaxes, which leaves more than 12 outer ones, and those further ones are subtracted at water's own chemical potential. The solute's conformation isn't searched again among the waters, so it may keep an inner hydrogen bond that they would really open. A free ligand, or an ion with only water's ligands, usually has the mean of two or three independent searches. Any CCSD(T) value with outer waters is ωB97M-V's, plus what CCSD(T) changes in the reaction without them, in which each proton is for this counted as H₃O⁺ less H₂O. There is none if a species has another form among the waters.", "free_energies": "All methods share the terms for nuclear motion: a rigid rotor with B3LYP-D4's unscaled harmonic vibrations, from differences of its forces, with Grimme's free-rotor entropy for modes under about 100 cm⁻¹. Small imaginary wavenumbers, which waters' nearly free turns often give, count as real. The terms include the spin's multiplicity and the symmetry number, which for a complex and its clusters is that of its donors on the nearest ideal polyhedron, halved if it's chiral and its ligand isn't. A linear complex has the whole molecule's, if that is larger. Other forms, conformers and orbital degeneracy aren't counted. Solutes are at 1 mol/L, and water is the pure liquid.", "energies": "Final energies are single points by PySCF, in the def2-TZVPD basis with density fitting, in SMD's continuum of water at 25 °C, with SMD18's radii for Br and I and at least 2 Å for each metal. Elements past Kr have def2's scalar-relativistic core potentials, and there is no other relativity, no spin–orbit coupling and no counterpoise correction. The second continuum is C-PCM, with 1.2 times the van der Waals radii (1.32 Å for H, and at least 2.4 Å for metals) and no surface tensions. The values in a vacuum are on the same structures. There most ions with two or more negative charges don't bind their last electrons, which only the basis holds in. CCSD(T) is a composite estimate of its basis limit in a vacuum, with ωB97M-V's solvation energy added: Hartree–Fock in quadruple zeta, MP2's correlation extrapolated from triple and quadruple zeta (both by PySCF), and Psi4's DLPNO-CCSD(T) less its local MP2 in triple zeta, with its normal cut-offs, but for a tight one on pairs and looser ones on triples. The bases are jun-cc-pV(n+d)Z for H, B to F and Al to Cl, cc-pwCVnZ for the d block, and aug-cc-pwCVnZ less its highest diffuse shell for the heavier p block, with core potentials from Cu on. The d block's outer cores and the heavier p block's d shells are correlated, and other cores are frozen. On 14 small reactions of ours, the local approximation was 0.014 eV (0.6% of their mean size) from canonical CCSD(T) on average, and at most 0.04 eV (3%), and bound every complex a little too weakly.", "water": "With outer waters, a water molecule's chemical potential is the step from (H₂O)₁₂ to (H₂O)₁₃, by the means of about 16 searches of each. Without them, it's that of one molecule in the continuum, at 55.34 mol/L.", "properties": "Charges, spins and Wiberg's bond orders are of ωB97M-V's orbitals in SMD, in intrinsic atomic orbitals that are built on the free atoms' Hartree–Fock orbitals. The frontier levels are that calculation's too, where the lowest empty one is often a diffuse state, and the dipole is about the centre of mass.", "tests": "Of 464 species that were searched again with twice the starts, 13 came out over 14 kJ/mol lower with outer waters, which is 2.5 powers of ten in a constant, and 13 as much higher. The largest fall was 25 kJ/mol. Of 925 searches of outer waters on ions that had several, 1 ended over 25 kJ/mol above their middle one, or the lower of two. Such a stray is left out, but wouldn't be noticed in a complex with a ligand, which nearly always has only one. In 189 reactions with no outer waters, ωB97M-V/def2-QZVPPD was 2.9 kJ/mol from the main method on average (4.2% of their free energies' mean size). In 189 reactions with no outer waters, ωB97M-V by Psi4 was 0.9 kJ/mol from the main method on average (1.3% of their free energies' mean size).", "runs": "The runs below include those on rival forms, whose warnings needn't apply to the forms that are used."}, "results": [{"model": "with 12 outer waters", "equation": "[Au(H₂O)₂]⁺ + SO₄²⁻ ⇌ [Au(SO₄)(H₂O)]⁻ + H₂O", "known_error": "Against 553 binding constants that were measured, or follow from measured constants, ωB97M-V's values with 12 outer waters were 2.5 powers of ten off on average (50% of their mean size), with a mean error of +1.8. The other methods' average misses were: PBE0-D3(BJ) 3.3, r²SCAN-D4 2.9, CCSD(T) 2.5 (on 131). Between like-charged cases that differ only in the ion or the ligand, the 2741 changes were off by 67% of their measured mean size, and 92% of the 1754 of a power of ten or more had the right sign. Within one oxidation state, the 2708 changes were off by 67% of their measured mean size, and 92% of the 1736 of a power of ten or more had the right sign. The check of ωB97M-V, whose marks were 2 powers of ten, 50% and 85%, was missed. For the 270 with a ligand that we class, like this one, as binding by one donor, the mean error was +0.3, with a standard deviation of 1.9. For the 7 with this case's charges, the mean error was +0.3, with a standard deviation of 2.8. For the 24 with this ligand, the mean error was +0.9, with a standard deviation of 1.7. Too few have this ion to give an error for those.", "scatter": "Independent searches of one solute's outer waters scatter by about 6 kJ/mol, which here is a standard deviation of about 1.3 in the value.", "log₁₀ K of binding": {"ωB97M-V": 3.9, "PBE0-D3(BJ)": 3.2, "r²SCAN-D4": 3.4, "CCSD(T)": 6.4}, "agreement": "The 4 methods agree in sign, and span 3.2, or 82% of ωB97M-V's value. They share the structures and the model of the water, whose errors aren't in that spread."}, {"model": "with no outer waters", "equation": "[Au(H₂O)₂]⁺ + SO₄²⁻ ⇌ [Au(SO₄)(H₂O)]⁻ + H₂O", "known_error": "Against 553 binding constants that were measured, or follow from measured constants, ωB97M-V's values with no outer waters were 9.3 powers of ten off on average (185% of their mean size), with a mean error of +9.3. The other methods' average misses were: PBE0-D3(BJ) 10.0, r²SCAN-D4 10.1, LC-ωPBE-D3(BJ) 10.4, CCSD(T) 9.1 (on 188). Between like-charged cases that differ only in the ion or the ligand, the 2741 changes were off by 121% of their measured mean size, and 93% of the 1754 of a power of ten or more had the right sign. Within one oxidation state, the 2708 changes were off by 120% of their measured mean size, and 93% of the 1736 of a power of ten or more had the right sign. The check of ωB97M-V, whose marks were 2 powers of ten, 50% and 85%, was missed. For the 270 with a ligand that we class, like this one, as binding by one donor, the mean error was +6.9, with a standard deviation of 5.1. For the 7 with this case's charges, the mean error was +9.1, with a standard deviation of 3.3. For the 24 with this ligand, the mean error was +8.6, with a standard deviation of 3.5. Too few have this ion to give an error for those.", "log₁₀ K of binding": {"ωB97M-V": 8.9, "PBE0-D3(BJ)": 9.9, "r²SCAN-D4": 11.1, "LC-ωPBE-D3(BJ)": 9.0, "CCSD(T)": 11.3}, "agreement": "The 5 methods agree in sign, and span 2.4, or 27% of ωB97M-V's value. They share the structures and the model of the water, whose errors aren't in that spread.", "in_another_continuum": {"ωB97M-V in C-PCM": 13.7}}], "free_energy's_parts_kJ_per_mol": {"ωB97M-V energy in a vacuum": -885.0, "ωB97M-V SMD solvation": 827.6, "B3LYP-D4 nuclear motion, with spin and symmetry": 6.7, "total with no outer waters": -50.6, "ωB97M-V change to the model with outer waters": 28.2, "total with 12 outer waters": -22.5}, "species": [{"species": "[Au(H₂O)₂]⁺", "spin": "singlet", "coordination_number": 2, "shape": "linear", "bonds_to_the_centre": [{"donor": "H₂O", "B3LYP-D4_lengths_Å": [2.071, 2.071], "ωB97M-V_bond_orders": [0.32, 0.32]}], "ωB97M-V_charges_e": {"Au": 0.61, "H₂O, on average": 0.2}, "most_positive_proton": {"on": "O", "ωB97M-V_charge_e": 0.456, "B3LYP-D4_bond_length_Å": 0.975}, "ωB97M-V_levels_eV": {"highest filled": -10.307, "lowest empty": 0.31}, "ωB97M-V_dipole_D": 3.7, "ωB97M-V_SMD_solvation_energy_kJ_per_mol": -307.2, "CCSD_T1_diagnostic": 0.0131, "B3LYP-D4_zero_point_energy_kJ_per_mol": 132.3, "B3LYP-D4_symmetric_stretch_of_the_bonds_to_the_centre_cm⁻¹": 413, "symmetry_number": 2, "searched": {"relaxations by the learned potential": 264, "constitutions ranked by DFT": 5, "forms that DFT began to relax": 6}, "its_clusters_with_outer_waters": [{"hydrogen_bonds_given_to_the_outer_waters": 4, "hydrogen_bonds_taken_from_them": 1, "ωB97M-V_charge_on_them_e": 0.39, "B3LYP-D4_bonds_to_the_centre_Å": {"H₂O": [2.047, 2.049]}, "ωB97M-V_chemical_potential_less_that_with_no_outer_waters_kJ_per_mol": -19.6}, {"hydrogen_bonds_given_to_the_outer_waters": 4, "hydrogen_bonds_taken_from_them": 0, "ωB97M-V_charge_on_them_e": 0.42, "B3LYP-D4_bonds_to_the_centre_Å": {"H₂O": [2.046, 2.055]}, "ωB97M-V_chemical_potential_less_that_with_no_outer_waters_kJ_per_mol": -24.2}, {"hydrogen_bonds_given_to_the_outer_waters": 4, "hydrogen_bonds_taken_from_them": 0, "ωB97M-V_charge_on_them_e": 0.4, "B3LYP-D4_bonds_to_the_centre_Å": {"H₂O": [2.044, 2.048]}, "ωB97M-V_chemical_potential_less_that_with_no_outer_waters_kJ_per_mol": -22.8}]}, {"species": "SO₄²⁻", "spin": "singlet", "ωB97M-V_most_negative_donor's_charge_e": -1.14, "ωB97M-V_levels_eV": {"highest filled": -9.054, "lowest empty": 1.174}, "ωB97M-V_dipole_D": 0.01, "ωB97M-V_SMD_solvation_energy_kJ_per_mol": -984.4, "CCSD_T1_diagnostic": 0.0166, "B3LYP-D4_zero_point_energy_kJ_per_mol": 39.5, "symmetry_number": 12, "searched": {"relaxations by the learned potential": 176, "constitutions ranked by DFT": 1, "forms that DFT began to relax": 1}, "its_clusters_with_outer_waters": [{"hydrogen_bonds_given_to_the_outer_waters": 0, "hydrogen_bonds_taken_from_them": 10, "ωB97M-V_charge_on_them_e": -0.57, "ωB97M-V_chemical_potential_less_that_with_no_outer_waters_kJ_per_mol": -30.4}, {"hydrogen_bonds_given_to_the_outer_waters": 0, "hydrogen_bonds_taken_from_them": 9, "ωB97M-V_charge_on_them_e": -0.55, "ωB97M-V_chemical_potential_less_that_with_no_outer_waters_kJ_per_mol": -24.2}, {"hydrogen_bonds_given_to_the_outer_waters": 0, "hydrogen_bonds_taken_from_them": 10, "ωB97M-V_charge_on_them_e": -0.57, "ωB97M-V_chemical_potential_less_that_with_no_outer_waters_kJ_per_mol": -30.1}]}, {"species": "[Au(SO₄)(H₂O)]⁻", "spin": "singlet", "coordination_number": 2, "shape": "linear", "opposite_each_other": ["H₂O and sulfuryl O of SO₄"], "bonds_to_the_centre": [{"donor": "sulfuryl O of SO₄", "B3LYP-D4_lengths_Å": [2.022], "ωB97M-V_bond_orders": [0.4]}, {"donor": "H₂O", "B3LYP-D4_lengths_Å": [2.086], "ωB97M-V_bond_orders": [0.29]}], "ωB97M-V_charges_e": {"Au": 0.55, "SO₄": -1.73, "H₂O": 0.18}, "most_positive_proton": {"on": "O", "ωB97M-V_charge_e": 0.453, "B3LYP-D4_bond_length_Å": 0.974}, "ωB97M-V_levels_eV": {"highest filled": -9.464, "lowest empty": 0.613}, "ωB97M-V_dipole_D": 25.0, "ωB97M-V_SMD_solvation_energy_kJ_per_mol": -433.1, "CCSD_T1_diagnostic": 0.017, "B3LYP-D4_zero_point_energy_kJ_per_mol": 110.4, "symmetry_number": 1, "searched": {"relaxations by the learned potential": 220, "constitutions ranked by DFT": 10, "forms that DFT began to relax": 9}, "B3LYP-D4_harmonic_wavenumbers_cm⁻¹": "50 78 143 146 152 271 412 425 482 561 580 600 643 755 835 1002 1117 1128 1587 3710 3777", "B3LYP-D4_atoms_Å": "Au 0.000 0.000 0.000; O 3.360 0.225 -0.757; S 3.043 0.074 0.672; O 3.958 0.839 1.530; O 1.644 0.727 0.926; O 2.959 -1.342 1.064; O -1.721 -0.713 -0.938; H -2.318 -1.177 -0.322; H -2.252 0.001 -1.333", "its_clusters_with_outer_waters": [{"hydrogen_bonds_given_to_the_outer_waters": 2, "hydrogen_bonds_taken_from_them": 9, "ωB97M-V_charge_on_them_e": -0.18, "B3LYP-D4_bonds_to_the_centre_Å": {"sulfuryl O of SO₄": [2.053], "H₂O": [2.057]}, "ωB97M-V_chemical_potential_less_that_with_no_outer_waters_kJ_per_mol": -31.3}], "the_first_cluster's_B3LYP-D4_atoms_Å": "Au 0.000 0.000 0.000; O 3.138 1.113 -0.570; S 3.027 0.152 0.546; O 4.005 0.430 1.603; O 1.641 0.302 1.195; O 3.150 -1.236 0.048; O -1.620 -0.270 -1.239; H -1.635 0.547 -1.835; H -1.376 -1.040 -1.847; O 1.901 -1.989 -2.450; H 2.159 -1.863 -1.516; H 2.411 -1.280 -2.901; O 6.685 -0.025 0.539; H 5.843 0.178 0.991; H 6.409 -0.584 -0.216; O 4.011 3.100 2.588; H 4.033 3.508 1.691; H 4.107 2.147 2.385; O 1.219 2.836 2.478; H 2.172 3.014 2.657; H 1.235 1.937 2.093; O 5.445 -1.555 -1.548; H 5.713 -2.472 -1.715; H 4.639 -1.617 -0.991; O 3.785 3.854 -0.106; H 2.874 4.213 -0.049; H 3.640 2.912 -0.330; O 1.027 4.357 0.232; H 0.993 3.847 1.085; H 0.476 5.143 0.358; O -0.776 -2.175 -2.827; H 0.209 -2.121 -2.697; H -1.022 -3.075 -2.563; O -1.424 1.910 -2.682; H -1.420 1.745 -3.638; H -0.493 2.176 -2.455; O 1.077 2.673 -1.958; H 0.982 3.310 -1.213; H 1.687 1.999 -1.604; O 1.439 -3.247 1.055; H 0.565 -2.829 1.010; H 2.050 -2.549 0.742; O 3.704 0.072 -3.152; H 3.468 0.541 -2.326; H 4.439 -0.505 -2.861"}], "run_times": ["a search by a learned potential (OrbMol-v2, with a cheap continuum), with single points by B3LYP-D4 in C-PCM water in PySCF, 3 runs (3 to 7 atoms): 18 to 46 s each on 8 vCPUs (AMD EPYC).", "relaxation of the likeliest forms by B3LYP-D4 in C-PCM water, in PySCF, 4 runs (3 to 10 atoms): 17 to 96 s each on 4 vCPUs (AMD EPYC).", "a search by a learned potential (OrbMol-v2, with a cheap continuum), with single points and forces by B3LYP-D4 in C-PCM water in PySCF (10 atoms): 76 s on 8 vCPUs (AMD EPYC).", "vibrations by B3LYP-D4 in C-PCM water, in PySCF, 4 runs (3 to 9 atoms): 5 to 254 s each on 4 vCPUs (AMD EPYC).", "def2-TZVPD single points in PySCF, in four functionals in SMD water, and in ωB97M-V also in C-PCM and a vacuum, 6 runs (3 to 9 atoms): 11 to 265 s each on 4 vCPUs (AMD EPYC, Intel Xeon).", "a search for forms with more bound waters by a learned potential (OrbMol-v2, with a cheap continuum), with single points by B3LYP-D4 in C-PCM water in PySCF, 2 runs (10 to 12 atoms): 23 s each on 8 vCPUs (Intel Xeon).", "a search of outer waters by a learned potential (OrbMol-v2, with a cheap continuum), 7 runs (41 to 45 atoms): 537 to 839 s each on 32 vCPUs (AMD EPYC).", "relaxation with outer waters by B3LYP-D4 in C-PCM water, in PySCF, 7 runs (41 to 45 atoms): 338 to 850 s each on 16 vCPUs (AMD EPYC, Intel Xeon).", "vibrations with outer waters by B3LYP-D4 in C-PCM water, in PySCF, 8 runs (41 to 45 atoms): 1,119 to 1,663 s each on 32 vCPUs (AMD EPYC, Intel Xeon).", "def2-TZVPD single points in PySCF, in three functionals in SMD water, 3 runs (43 atoms): 1,108 to 1,358 s each on 8 vCPUs (AMD EPYC, Intel Xeon).", "def2-TZVPD single points in PySCF, in three functionals in SMD water, 4 runs (41 to 45 atoms): 486 to 1,082 s each on 16 vCPUs (AMD EPYC).", "a search by a learned potential (OrbMol-v2, with a cheap continuum), with single points and forces by B3LYP-D4 in C-PCM water in PySCF (12 atoms): 170 s on 16 vCPUs (AMD EPYC).", "relaxation of the likeliest forms by B3LYP-D4 in C-PCM water, in PySCF (12 atoms): 500 s on 8 vCPUs (AMD EPYC)."]}